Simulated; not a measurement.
{"formula": "YSc4", "space_group": "I4/mmm", "property": "magnetic moments under pressure", "method": {"name": "r²SCAN, from cells of slightly less and more volume with the shape and atoms relaxed, at 0 K", "program": "dft", "known_error": "In our tests of r²SCAN on three strongly magnetic metals, the net moment's fall with pressure was within 12% of the measured one in two of them, but three times too small in YFe₂, and in 29 crystals whose d ln m/d ln V was 1 or more, another meta-GGA found no magnetic order in half, and typically differed by a factor of two in the rest."}, "notes": ["The remaining notes are on the crystal's structure and ground state.", "r²SCAN can give a metal moments that are too large, or that the real one lacks, and can choose the wrong order."], "caution": "The crystal's structure or ground state is in some doubt; see the notes after the results.", "structure": {"cell": {"a": 3.439, "c": 22.798}, "sites": [["Y", "2a", 0, 0, 0], ["Sc", "4e", 0, 0, 0.2033], ["Sc", "4e", 0, 0, 0.3926]], "relaxed_in": "r²SCAN", "starting_structure": "a calculated one from the Alexandria database"}, "values": {"log_moment_slope_with_log_volume": 0.39, "hydrostatic_bulk_modulus_GPa": 49.8}, "ground_state": {"method": "r²SCAN", "program": "dft", "energy_above_hull_meV_per_atom": 79, "magnetic_order": "ferrimagnetic"}, "notes_on_the_results": {"notes": ["With 2% less and more volume (steps of 0.02 in ln V), and the shape and atoms relaxed, in the same magnetic order, the pressure changes by +1.03 and −0.97 GPa, which is a bulk modulus of 49.8 GPa. Each 1% of volume changes a by 0.37% and c by 0.25%.", "The integral of the spin density's size, which is 0.82 μB per atom, changes by −0.87% when squeezed and by +0.70% when stretched, so d ln m/d ln V is 0.39. The net moment changes by −0.012 and +0.009 μB per formula unit.", "The remaining notes are on the crystal's structure and ground state.", "In its magnetic order, a distortion shifts atoms by up to 0.03 Å, which is averaged out in the structure that is given."]}, "run_times": {"this_property": ["r²SCAN relaxation in a fixed cell, 5 runs (5 atoms, 675 k-points, spin-polarised): from 9 s (1 step) to 53 s (4 steps) on 16 vCPUs, summing to 2.9 min."]}}